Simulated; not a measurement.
{"formula": "C2H8N2", "space_group": "P2_1/c", "property": "Bader charges", "method": {"name": "r²SCAN+rVV10, with Bader's analysis of the density", "program": "our DFT code", "known_error": "In our tests on over 100 crystals, our DFT code's and VASP's mean charges of an element differed by 0.01 e in the median, and by about 0.3 e at most, in perchlorates, where our DFT code's match a calculation with all the electrons."}, "notes": ["Sites are numbered by element in the order of the structure's list, and are given only where an element's atoms differ by 0.05 e or more.", "A Bader charge is not an oxidation state: in a salt it's usually smaller, and in an alloy it also counts how the atoms share the space.", "Our own script averages the atoms' charges, and gives any maximum of the density on a bond between two like atoms of a non-metal or metalloid to those atoms.", "The remaining notes are on the crystal's structure and ground state.", "In a crystal of molecules, the gap in r²SCAN+rVV10 was typically 35 to 45% narrower than by G₀W₀ in our tests."], "values": {"mean_charges_e": {"C": 0.36, "H": 0.2, "N": -1.15}, "charges_of_unlike_sites_e": {"H1": -0.01, "H2": 0.01, "H3": 0.42, "H4": 0.37}, "mean_basin_volumes_Å3": {"C": 7.3, "H": 4.8, "N": 14.6}}, "structure": {"cell": {"a": 4.904, "b": 6.934, "c": 5.337, "beta": 114.89}, "sites": [["C", "4e", 0.0528, 0.0722, 0.1191], ["H", "4e", 0.0225, 0.0077, 0.2935], ["H", "4e", 0.0934, 0.6993, 0.444], ["H", "4e", 0.3946, 0.1976, 0.0529], ["H", "4e", 0.4999, 0.0153, 0.2679], ["N", "4e", 0.3657, 0.1341, 0.2138]], "relaxed_in": "r²SCAN+rVV10", "starting_structure": "a measured one from the Crystallography Open Database"}, "ground_state": {"method": "r²SCAN+rVV10", "program": "our DFT code", "energy_above_hull_meV_per_atom": 86, "magnetic_order": "none"}, "notes_on_the_results": {"notes": ["The remaining notes are on the crystal's structure and ground state.", "Its volume ends 9% smaller than in the measured structure from which it began. The calculation leaves out thermal and zero-point expansion."]}, "run_times": {"this_property": ["Our DFT code, r²SCAN+rVV10 single point with Bader charges (24 atoms, 240 k-points): 7 s on 16 vCPUs (AMD EPYC)."]}}